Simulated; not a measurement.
{"series": "Loss of a proton from Mg(II) with 1 × oxalate, at a net charge of q", "what_changes": "the net charge q, by protons", "about": "These values are gathered from the members' own records, and the series may have further members that aren't given here. A pair of members is compared in the methods that have both. The methods disagree on it if two put it in opposite orders, each by more than any stated margin, and it's otherwise too close to tell if one is within that margin. Signs are counted likewise. A percentage is null where the mean size is within the margin. Agreement between methods doesn't show that they're right.", "quantities": [{"quantity": "pKa, with 12 outer waters", "methods_and_checks": ["Single points in def2-TZVPD and SMD water, with any CCSD(T) in a local approximation (DLPNO) and near its basis limit, on B3LYP-D4's structures and vibrations of the lowest forms that a learned potential proposed, at 25 °C. Any CCSD(T) has ωB97M-V's outer waters. All methods share their arrangements, which scatter by about 6 kJ/mol a solute, so small differences between members may be chance. Against 183 pKa values of complexes and oxoacids that were measured, or follow from measured constants, ωB97M-V's values with 12 outer waters were 1.6 powers of ten off on average (26% of their mean size), with a mean error of −0.3. The other methods' average misses were: PBE0-D3(BJ) 2.2, r²SCAN-D4 2.6, CCSD(T) 2.1 (on 81). Between like-charged cases that differ only in the ion or the ligand, the 1548 changes were off by 55% of their measured mean size, and 90% of the 1221 of a power of ten or more had the right sign. Within one oxidation state, the 563 changes were off by 80% of their measured mean size, and 85% of the 362 of a power of ten or more had the right sign. The check of ωB97M-V, whose marks were 2 powers of ten, 50% and 85%, was missed. "], "members": [{"member": "q = +1", "note": "[Mg(C₂HO₄)(H₂O)₄]⁺ ⇌ [Mg(C₂O₄)(H₂O)₄] + H⁺.", "ωB97M-V": -1.3, "PBE0-D3(BJ)": -1.1, "r²SCAN-D4": -1.7}, {"member": "q = 0", "note": "[Mg(C₂O₄)(H₂O)₄] ⇌ [Mg(C₂O₄)(OH)(H₂O)₃]⁻ + H⁺.", "ωB97M-V": 12.3, "PBE0-D3(BJ)": 10.0, "r²SCAN-D4": 9.9}], "agreement": {"margin": 0.5, "all methods": {"on_each_member's_sign": {"agree": 2, "disagree": 0}, "on_each_pair's_order": {"agree": 1, "disagree": 0}}, "PBE0-D3(BJ) against ωB97M-V": {"on_each_member's_sign": {"agree": 2, "disagree": 0}, "on_each_pair's_order": {"agree": 1, "disagree": 0}, "mean_difference": -1.05, "mean_absolute_difference_as_percent_of_the_mean_size": 18.4, "mean_absolute_difference_in_changes_between_members_as_percent_of_their_mean_size": 18.4}, "r²SCAN-D4 against ωB97M-V": {"on_each_member's_sign": {"agree": 2, "disagree": 0}, "on_each_pair's_order": {"agree": 1, "disagree": 0}, "mean_difference": -1.4, "mean_absolute_difference_as_percent_of_the_mean_size": 20.6, "mean_absolute_difference_in_changes_between_members_as_percent_of_their_mean_size": 14.7}}}, {"quantity": "pKa, with no outer waters", "methods_and_checks": ["Single points in def2-TZVPD and SMD water, with any CCSD(T) in a local approximation (DLPNO) and near its basis limit, on B3LYP-D4's structures and vibrations of the lowest forms that a learned potential proposed, at 25 °C. Each species' form was chosen by ωB97M-V, allowing for outer waters, and so needn't be its lowest without them, or in another method. Against 184 pKa values of complexes and oxoacids that were measured, or follow from measured constants, ωB97M-V's values with no outer waters were 3.7 powers of ten off on average (61% of their mean size), with a mean error of −1.6. The other methods' average misses were: PBE0-D3(BJ) 3.7, r²SCAN-D4 3.6, LC-ωPBE-D3(BJ) 3.8, CCSD(T) 4.3 (on 98). Between like-charged cases that differ only in the ion or the ligand, the 1583 changes were off by 91% of their measured mean size, and 87% of the 1256 of a power of ten or more had the right sign. Within one oxidation state, the 564 changes were off by 118% of their measured mean size, and 85% of the 363 of a power of ten or more had the right sign. The check of ωB97M-V, whose marks were 2 powers of ten, 50% and 85%, was missed. "], "members": [{"member": "q = +1", "note": "[Mg(C₂HO₄)(H₂O)₄]⁺ ⇌ [Mg(C₂O₄)(H₂O)₄] + H⁺.", "ωB97M-V": -1.1, "PBE0-D3(BJ)": 1.5, "r²SCAN-D4": 0.6, "LC-ωPBE-D3(BJ)": 1.4}, {"member": "q = 0", "note": "[Mg(C₂O₄)(H₂O)₄] ⇌ [Mg(C₂O₄)(OH)(H₂O)₃]⁻ + H⁺.", "ωB97M-V": 13.9, "PBE0-D3(BJ)": 16.3, "r²SCAN-D4": 15.1, "LC-ωPBE-D3(BJ)": 16.6}], "agreement": {"margin": 0.5, "all methods": {"on_each_member's_sign": {"agree": 1, "disagree": 1}, "on_each_pair's_order": {"agree": 1, "disagree": 0}}, "PBE0-D3(BJ) against ωB97M-V": {"on_each_member's_sign": {"agree": 1, "disagree": 1}, "on_each_pair's_order": {"agree": 1, "disagree": 0}, "mean_difference": 2.5, "mean_absolute_difference_as_percent_of_the_mean_size": 33.3, "mean_absolute_difference_in_changes_between_members_as_percent_of_their_mean_size": 1.3}, "r²SCAN-D4 against ωB97M-V": {"on_each_member's_sign": {"agree": 1, "disagree": 1}, "on_each_pair's_order": {"agree": 1, "disagree": 0}, "mean_difference": 1.45, "mean_absolute_difference_as_percent_of_the_mean_size": 19.3, "mean_absolute_difference_in_changes_between_members_as_percent_of_their_mean_size": 3.3}, "LC-ωPBE-D3(BJ) against ωB97M-V": {"on_each_member's_sign": {"agree": 1, "disagree": 1}, "on_each_pair's_order": {"agree": 1, "disagree": 0}, "mean_difference": 2.6, "mean_absolute_difference_as_percent_of_the_mean_size": 34.7, "mean_absolute_difference_in_changes_between_members_as_percent_of_their_mean_size": 1.3}}}]}